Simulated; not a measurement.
{"formula": "Nb2Co5ZnB2", "space_group": "P4/mbm", "property": "magnetic ground state among collinear orders", "method": {"name": "r²SCAN", "program": "dft", "known_error": "On metals of V to Ni other than oxides and halides in our tests, it told rightly whether a magnet has a net moment or is an antiferromagnet in 82 of 96, made strong magnets' net moments 14% too large on average, and gave moments to 13 of 22 that have no magnetic order. Its competing phases and elements may have used any of our builds. Put on one zero, their energies agreed within 0.13 meV per atom in nine of ten, but about one magnetic run in fifty ended in another state."}, "notes": ["The moments are spins alone, and a site's is that within a sphere whose radius is about 0.4 of its atom's shortest bond.", "A label such as Co1 counts that element's sites, in the structure's order.", "r²SCAN puts the magnetic metals Cr, Fe and Co too low in energy beside many of their compounds, so one that has been made can seem unstable, most of all where that element is among its competing phases.", "Plain r²SCAN's moments in the antiferromagnetic metals that we tested were about right where the measured ones are large, but 1 to 2 μB too high where those are about 2 μB or less. Plain r²SCAN also gives moments, small or large, to many metals that have no magnetic order."], "caution": "Some of these results are doubtful; see the notes after them.", "values": {"magnetic_order": "antiferromagnetic", "kind_of_order_is_decided_in_this_method": true, "net_moment_μB_per_formula_unit": 0.0, "site_moments_μB": {"Co1": [0.81, -0.81], "Co2": [1.01, -1.01]}, "list_of_orders": [{"order": "the ground state's order (spins opposed in none of the Co1–Co2 pairs at 2.48 Å, none of the Co2–Co2 pairs at 2.86 Å, all of the Co1–Co1 pairs at 2.89 Å, all of the Co2–Co2 pairs at 2.89 Å and none at 4.37 Å)", "energy_meV_per_magnetic_atom": -5.2}, {"order": "spins opposed in none of the Co1–Co2 pairs at 2.48 Å, half of the Co2–Co2 pairs at 2.86 Å, none of the Co1–Co1 pairs at 2.89 Å, none of the Co2–Co2 pairs at 2.89 Å and half at 4.37 Å", "energy_meV_per_magnetic_atom": -3.3}, {"order": "spins opposed in 1/8 of the Co1–Co2 pairs at 2.48 Å, 1/4 of the Co2–Co2 pairs at 2.86 Å, none of the Co1–Co1 pairs at 2.89 Å, none of the Co2–Co2 pairs at 2.89 Å and 1/4 at 4.37 Å", "energy_meV_per_magnetic_atom": -1.0}, {"order": "parallel spins (0.8 μB on Co)", "energy_meV_per_magnetic_atom": 0}]}, "structure": {"cell": {"a": 8.752, "c": 2.86}, "sites": [["Nb", "4g", 0.1771, 0.6771, 0], ["Co", "2c", 0, 0.5, 0.5], ["Co", "8j", 0.068, 0.2216, 0.5], ["Zn", "2a", 0, 0, 0], ["B", "4g", 0.3791, 0.8791, 0]], "relaxed_in": "r²SCAN", "starting_structure": "a calculated one from the Alexandria database"}, "ground_state": {"method": "r²SCAN", "program": "dft", "energy_above_hull_meV_per_atom": 54}, "notes_on_the_results": {"notes": ["By their coarse meshes of k-points, the list's energies can be several meV off.", "Spins are parallel out to 2.60 Å, and opposed in all of the Co1–Co1 pairs at 2.86 Å and in half of the Co2–Co2 pairs at 2.86 Å. The spins form alternating (001) layers, 2.9 Å apart.", "This is the lowest state found from 79 collinear starts. The list's distances and energies, per Co, are from rougher runs with fewer k-points, on the structure relaxed from parallel spins. With the two compared states relaxed and with the full k-points, this state lies 7.5 meV per Co below parallel spins. The list leaves out further states, from 0.0 up."]}}